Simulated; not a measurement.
{"step": "CH3CH2CH2* → CH3CHCH2* + H*", "face": "Cu(111)", "about": "Part of a network of reactions for the thermal atomic layer deposition of Cu on itself. The slab was cut from the crystal at rev-vdW-DF2's lattice (a = 3.608 Å), and is 6.2 Å thick, with its lowest 50% of atoms held. In rev-vdW-DF2's tests of this slab with Cl, CO and an adatom, a finer k-mesh than the energies' moved an energy of adsorption by up to 0.02 eV (1.4%), a wider cell (where the site was the same) by 0.03 eV (2.2%), and more held layers by 0.04 eV (3.0%), where the percentages are of those energies' mean size.", "method": "Plane-wave PAW DFT in our DFT code. rev-vdW-DF2 made the structures and vibrations, from starts that learned potentials proposed, and r²SCAN+rVV10, optB88-vdW and RPBE are single points on those structures. optB88-vdW is close kin to rev-vdW-DF2, so their agreement shows little, and RPBE has no dispersion, so it binds large fragments too weakly. A star marks what is adsorbed. Each fragment is alone in its cell on a clean face, where a film that grows is crowded and rough. Energies are electronic, with no zero-point energy unless they say so. The slab is Cu64, with its lowest 32 atoms held, in a cell of 0.90 nm² by 22.5 Å, with a dipole correction. Its k-mesh is 2×2 shifted for structures and 4×4 shifted for energies, which are extrapolated from a Gaussian smearing of 0.2 eV. Each energy had a search for lower electronic states. rev-vdW-DF2's also tested for a magnet, and the other methods have spin only where it found one. Wavenumbers are with the slab held still, so by the reduced mass the stretch of a bond to one of its atoms is too low, by up to about half where that atom is much the lighter. Reactants and products are each at their lowest found, and apart, from runs that aren't among those timed here. Atoms count as bonded within 1.22 times the sum of their covalent radii plus 0.1 Å, and hollows of different stacking aren't told apart.", "search": "The learned potential PET-MAD began 18 scans and 40 guesses with the bonds half made, and refined the lowest, which it also tried at 24 other places. Another learned potential climbed from 32 copies of the lowest tops. DFT tried 1 of the lowest paths, and a lower one may exist. Moves between sites and conformers are taken to be faster than the step. One calculator jumped between all these structures, which is the likely cause of any warning on its trajectory's energy.", "known_errors": ["Against 15 barriers of small molecules on Ru, Rh, Ir and NiAl, derived from measurements (three are those of functionals that match molecular beams, one of them RPBE), the mean absolute error was 0.41 eV (46% of the mean size) in rev-vdW-DF2, 0.50 (55%) in r²SCAN+rVV10, 0.35 (39%) in optB88-vdW and 0.16 (18%) in RPBE. On average rev-vdW-DF2 put the 7 from the gas 0.56 eV (77%) too low, the 5 splittings on the surface 0.29 eV (31%) too low and the 3 recombinations 0.28 eV (22%) too high. In rev-vdW-DF2, 29 differences between them of over 0.2 eV (0.87 on average) were 58% off, and 86% had the right sign. So rev-vdW-DF2 missed our pass mark (0.2 eV and 25%, with differences under 50% off and 85% right in sign). RPBE met it. Trends between faces are barely tested. No measured case had a halogen, a precursor or a large ligand, or was on Mo or a silicide.", "A random 162 steps were searched again on PET-MAD alone, about three times as hard and from another seed. In rev-vdW-DF2 its top was over 0.1 eV lower (about 14% of a typical barrier) in 24, and that much higher in 11. Only 10 of the lower ones were converged saddles that lead to the products, and those were at most 0.5 eV lower.", "As a test of the program alone, VASP made r²SCAN+rVV10 single points on the same structures for 1099 steps of smaller fragments without spin. Its barriers differed from our DFT code's by a mean 0.004 eV (0.6% of their mean size), and by at most 0.03."], "outcome": "The top is a saddle that was converged on DFT's forces, with a negative curvature along its mode. DFT relaxations from its two sides gave the structures before and after it. Those could stop at 0.05 eV/Å, so either may be a shelf and no true minimum.", "top_above_the_reactants_eV": {"rev-vdW-DF2": 0.63, "r²SCAN+rVV10": 0.58, "optB88-vdW": 0.7, "RPBE": 0.86, "range": "0.28 eV, 40% of their mean size (0.12 eV without RPBE)"}, "reaction_energy_eV": {"rev-vdW-DF2": 0.02, "r²SCAN+rVV10": -0.05, "optB88-vdW": 0.02, "RPBE": 0.19, "range": "0.24 eV, of values near zero (0.07 eV without RPBE)", "signs": "differ, but only by RPBE's"}, "rates": {"about": "By transition-state theory, at kT/h over the highest in free energy of the top and the two sides, with no tunnelling, diffusion or count of equivalent paths. Where two fragments meet, a constant is per site, and is to be multiplied by both coverages. The adsorbate's atoms vibrate harmonically on a rigid slab, with imaginary modes and those under 50 cm⁻¹ raised to that, which understates the entropy of what is loosely bound.", "°C": [200, 300, 400], "forward": {"rev-vdW-DF2_zero_point_change_to_the_top_eV": -0.15, "rev-vdW-DF2_prefactor_over_the_top_at_300_°C_per_s": "2.5e+12", "log10_rate_constant_per_s": {"rev-vdW-DF2": [7.2, 8.2, 8.8], "r²SCAN+rVV10": [7.8, 8.6, 9.2], "optB88-vdW": [6.5, 7.6, 8.3], "RPBE": [4.8, 6.2, 7.1], "range": [3.0, 2.4, 2.1], "range_without_RPBE": [1.3, 1.0, 0.9]}}, "backward": {"rev-vdW-DF2_zero_point_change_to_the_top_eV": -0.03, "rev-vdW-DF2_prefactor_over_the_top_at_300_°C_per_s": "2.5e+12", "log10_rate_constant_per_s": {"rev-vdW-DF2": [6.2, 7.3, 8.1], "r²SCAN+rVV10": [6.0, 7.2, 8.0], "optB88-vdW": [5.5, 6.8, 7.6], "RPBE": [5.6, 6.8, 7.7], "range": [0.7, 0.5, 0.5], "range_without_RPBE": [0.7, 0.5, 0.5]}}}, "in_rev-vdW-DF2": {"apart": {"CH3CH2CH2*": "C to 2 Cu", "CH3CHCH2*": "C to 1 Cu", "H*": "H to 3 Cu"}, "along_the_path": {"before": {"eV_against_the_top_on_the_structures_mesh": -0.57, "parting_C4–H6_Å": 1.11, "bonded": "C to 2 Cu"}, "top": {"eV_against_the_top_on_the_structures_mesh": 0.0, "parting_C4–H6_Å": 1.55, "bonded": "C to 1 Cu (×2); H to 1 Cu"}, "after": {"eV_against_the_top_on_the_structures_mesh": -0.62, "parting_C4–H6_Å": 3.7, "bonded": "C to 1 Cu; H to 3 Cu"}}, "at_the_top": {"bonds_to_the_slab_Å": {"C1–Cu(s)": [2.15], "C4–Cu(s)": [2.24], "H6–Cu(s)": [1.69]}, "own_bonds_Å": {"C1–C4": 1.45, "C4–C7": 1.51}, "bader_charge_e": -0.22, "bader_charges_e": {"C1": -0.21, "C4": -0.06, "C7": 0.04}, "work_function_eV": {"clean": 5.02, "with_it": 4.18}, "d_band_centre_of_the_bonded_atoms_when_clean_eV": -2.44, "largest_move_of_a_slab_atom_Å": 0.19, "wavenumbers_cm-1": "967i 58 74 87 167 231 266 371 425 626 673 874 900 942 997 1080 1138 1174 1306 1345 1360 1399 1426 1435 2924 2973 2981 3006 3015 3047", "structure_Å": "C1 0.00 0.00 2.05; H2 0.97 -0.45 2.30; H3 -0.04 1.08 2.25; C4 -1.17 -0.78 2.40; H5 -2.04 -0.18 2.70; H6 -1.98 -1.37 1.21; C7 -0.98 -2.07 3.15; H8 -1.89 -2.69 3.16; H9 -0.70 -1.84 4.19; H10 -0.17 -2.67 2.71; Cu(s) -0.84 -0.65 0.18"}}, "run_times": ["a search for a fragment's poses with the learned potential PET-MAD (74 atoms): 324 s on 16 vCPUs (Intel Xeon).", "a search for a step's saddles with the learned potential PET-MAD (74 atoms): 1,044 s on 16 vCPUs (Intel Xeon).", "rev-vdW-DF2 search for a saddle and its ends in our DFT code, with the learned potential PET-MAD choosing the steps (74 atoms): 503 s on 16 vCPUs (AMD EPYC).", "rev-vdW-DF2 relaxation of a slab in our DFT code (64 atoms): 33 s on 16 vCPUs (AMD EPYC).", "rev-vdW-DF2 single point on a slab in our DFT code, with a search for lower electronic states, 3 runs (64 to 74 atoms): 61 to 339 s each on 16 vCPUs (AMD EPYC, Intel Xeon).", "r²SCAN+rVV10 single point on a slab in our DFT code, with a search for lower electronic states, 2 runs (64 to 74 atoms): 156 to 240 s each on 16 vCPUs (AMD EPYC).", "optB88-vdW single point on a slab in our DFT code, with a search for lower electronic states, 2 runs (64 to 74 atoms): 51 to 77 s each on 16 vCPUs (AMD EPYC).", "RPBE single point on a slab in our DFT code, with a search for lower electronic states, 2 runs (64 to 74 atoms): 42 to 49 s each on 16 vCPUs (AMD EPYC).", "searches for saddles and their ends with a learned potential, and not DFT (74 atoms): 31 s on one shared H100.", "rev-vdW-DF2 force constants of an adsorbate by finite differences in our DFT code, 2 runs (74 atoms): 461 to 1,323 s each on 16 vCPUs (AMD EPYC, Intel Xeon)."]}